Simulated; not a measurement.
{"formula": "Ag2GaAlS4", "space_group": "I-4", "property": "surface energy and band edges", "of": {"face": "(1 0 1)", "terminations": ["S, with Ga at 0.41 Å beneath it as cut", "Ag, with S at 0.64 Å, Ag at 1.26 Å, S at 2.09 Å and Al at 2.51 Å beneath it as cut"]}, "method": {"name": "r²SCAN on a slab, with HSE06 for the band edges that are marked so", "program": "dft", "known_error": "In our tests on ten faces, ionisation energies were on average 0.4 eV off in HSE06 and 0.8 in r²SCAN, and up to 1.1 and 1.7 too low (MgO), and seven faces' affinities 0.3 and 0.4 eV off on average, and up to 0.9 and 1.2; the surface energy is untested."}, "notes": ["The band edges are the crystal's own, and leave out the face's states in the gap, which either side may hold.", "The cut breaks 8.8 Ag–S (2.56 Å) and 2.9 Ga–S (2.28 Å) bonds per nm², for the two new faces together.", "The slab's two sides differ, so its energy and stress are their means, and any pair of numbers is in the order of the terminations.", "The slab is bare and stoichiometric. A learned potential (PET-OMat) chose its cut and starting positions, from which r²SCAN relaxed it, with its middle held. A reconstruction may have been missed.", "The remaining notes are on the crystal's structure and ground state.", "r²SCAN puts Cu's and Ag's filled d levels too high, so such a compound's gap is typically 0.6 to 1.1 eV too narrow, and can close."], "values": {"mean_surface_energy_J_per_m2": 0.47, "ionisation_energy_eV": [6.31, 5.99], "electron_affinity_eV": [4.27, 3.94], "ionisation_energy_hse06_eV": [6.79, 6.44], "electron_affinity_hse06_eV": [4.08, 3.73], "filled_surface_states_above_valence_top_eV": 0.13, "mean_tensile_surface_stress_averaged_over_directions_N_per_m": -0.1, "outer_atoms_move_out_from_slab_middle_A": [{"S": -0.06}, {"Ag": -0.79}]}, "structure": {"cell": {"a": 5.745, "c": 10.36}, "sites": [["Ag", "2a", 0, 0, 0], ["Ag", "2c", 0, 0.5, 0.25], ["Ga", "2b", 0, 0, 0.5], ["Al", "2d", 0, 0.5, 0.75], ["S", "8g", 0.2078, 0.2514, 0.6262]], "relaxed_in": "r²SCAN", "starting_structure": "a calculated one from the Open Quantum Materials Database", "slab": {"atoms": 32, "thickness_A": 20.1, "surface_cell": {"a": 5.74, "b": 6.58, "gamma": 115.9}}}, "ground_state": {"method": "r²SCAN", "program": "dft", "energy_above_hull_meV_per_atom": 1, "magnetic_order": "none"}, "notes_on_the_results": {"notes": ["Relaxing forms new Ag–Ag bonds of 2.84 Å.", "Another cut of this face gives 0.53 J/m², as the mean of its two sides."]}, "run_times": {"this_property": ["The learned potential PET-OMat, first guess at the structure, which DFT may not use (8 atoms): 10 s on 4 vCPUs (Intel Xeon).", "The learned potential PET-OMat, screening and relaxations of candidate slabs, 3 runs (at most 128 atoms): from 94 s (1 face) to 8.2 min (14 faces) on 16 vCPUs (AMD EPYC), summing to 11 min.", "r²SCAN single point, 11 runs (cell with vacuum): from 15 s (24 atoms, 16 k-points) to 52 s (72 atoms, 8 k-points) on 16 vCPUs (AMD EPYC), summing to 5.1 min.", "r²SCAN single point, 8 runs: from 10 s (8 atoms, 80 k-points) to 31 s (24 atoms, 16 k-points, cell with vacuum) on 4 vCPUs, summing to 2.5 min.", "r²SCAN relaxation in a fixed cell, 2 runs (24 atoms, 9 k-points, cell with vacuum): 41 s (4 steps) and 46 s (5 steps) on 4 vCPUs (Intel Xeon 6975P-C).", "r²SCAN relaxation in a fixed cell, 6 runs (cell with vacuum): from 18 s (24 atoms, 9 k-points, 5 steps) to 66 s (72 atoms, 6 k-points, 6 steps) on 16 vCPUs (AMD EPYC), summing to 3.4 min.", "r²SCAN single point with band energies, 4 runs (cell with vacuum): from 55 s (32 atoms, 16 k-points, bands at 29 k-points) to 2.0 min (72 atoms, 8 k-points, bands at 22 k-points) on 16 vCPUs (AMD EPYC), summing to 4.8 min.", "r²SCAN single point with band energies (8 atoms, 4×4×4 k-mesh, bands at 1 k-point): 7 s on 4 vCPUs (AMD EPYC).", "HSE06 single point with band energies (8 atoms, 4×4×4 k-mesh, bands at 2 k-points): 22 s on 16 vCPUs (AMD EPYC).", "HSE06 single point, 4 runs (cell with vacuum): from 1.7 min (24 atoms, 4 k-points) to 7.2 min (48 atoms, 3 k-points) on 16 vCPUs (AMD EPYC), summing to 16 min.", "Together these used 11 vCPU-hours.", "These runs were for 4 cuts of its faces together."]}}